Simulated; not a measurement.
{"conductor": "W (bcc)", "boundary": "Σ3 (112)[1-10] symmetric tilt boundary (the coherent twin)", "disorientation_deg": 60.0, "guest": "N", "series": ["The resistance that guests add to the Σ3 (112)[1-10] symmetric tilt boundary of W (bcc)", "The resistance that N adds to conductors' grain boundaries"], "method": "Landauer transmission at zero bias between two semi-infinite perfect crystals, from plane-wave PAW DFT in our DFT code, in r²SCAN, PBEsol, LAK (the meta-GGA of Lebeda, Aschebrock and Kümmel) and PBEsol+SOC (with spin–orbit coupling), all on one structure. The junction's potential comes from a slab of 40 atoms, with about 15 Å or more of each crystal, k-points that span 38 Å or more, a Gaussian smearing of 0.1 eV and no search for lower electronic states. Each crystal's potential comes from a bulk run of its own. The plane waves fade out smoothly around 510 eV in r²SCAN, 480 eV in PBEsol, 570 eV in LAK and 480 eV in PBEsol+SOC. The conductance per area, G, is averaged over the electrons' energies at 300 K, with the atoms at rest, and is summed over 3,334 inequivalent k-points in r²SCAN, which the program refined. With G₁ and G₂ the perfect crystals' ballistic conductances, the specific resistance is 1/G − (1/G₁ + 1/G₂)/2, a formula that takes the arriving electrons' directions to be randomised. 1 fΩ m² is 10⁻¹⁵ Ω m². Those sizes and methods are of the cell with 8.13 guests per nm². The clean boundary has the same cutoffs, in its own repeat.", "structure_found_by": "The clean boundary is flat, ordered and at 0 K. 3,727 trials on interatomic potentials, ranked by the learned potential PET-MAD, proposed its forms. r²SCAN relaxed the best in a periodic bicrystal, whose boundaries are about 13 Å apart, and this is the lowest that ended soundly, or the simplest that ties with it. It was then set between two perfect crystals at r²SCAN's lattice, which were held at the offset of that bicrystal's grains, and r²SCAN relaxed the 19 Å between them again, in a slab with about 7 Å or more of each. At 1.36 guests per nm², a learned potential proposed the guest's sites, r²SCAN relaxed 7 of them, and the lowest sound one was taken. Each denser cell starts from that site in a smaller repeat, with no new search, so it needn't be the lowest form at its coverage, and whether it would form wasn't calculated. Every cell was relaxed as a bicrystal with guests at one of its two boundaries, whose grains could part and slide, and then between perfect crystals as the clean one was. The guests are an ordered array, and not a random one. The dilute guest had no moment over 0.1 μB, so no cell has spin.", "tests": "On 15 ordered grain boundaries in 11 conductors, 25 Å of each crystal in the slab changed the resistance by at most 0.5%. Relaxing a region about 10 Å thicker around each of those boundaries changed its resistance by at most 2%. As a second code, SIESTA with TBtrans repeated 200 of our smaller ordered boundaries in PBEsol, on the same structures and by the same formula. Of those, 95 had a guest, and 183 were drawn at random. It gave no result on 2 more. Our DFT code's whole resistance differed from SIESTA's by a median 1.3%, and by at most 20%. In seven null tests, in which the guest was the host's own atom in a shaken supercell, the resistance came within 1.5% of the clean boundary's, and our margin for a real change is twice that. Without the refined run, what the guests add in the main method moved by a median 0.2% of the clean boundary's resistance, and by at most 3%, in 51 cells of 19 cases. A null test at copper's coherent twin was then 3.6% off, so without that run the margin is 7% at a boundary that reflects under a tenth.", "lab_check": "We found no usable measurement of what a known amount of an impurity adds to a boundary's resistance. On elemental metals' clean boundaries this method missed its lab check, as in earlier studies, since real polycrystals resisted up to several times as much.", "the_dilute_site": {"about": "In r²SCAN, PBEsol and RPBE, on r²SCAN's structures, scaled to each method's lattice, at a fixed length and at 0 K. A negative energy favours the boundary over the guest's lowest site in the bulk. In 20 tests, twice the area moved such an energy by about 0.04 eV on average (3 to 6% of the mean size), and by 0.2 eV at most. The lab check above isn't of these energies.", "sort": "an added atom", "distance_from_the_boundary's_plane_A": 0.0, "segregation_energy_eV": {"r²SCAN": -1.84, "PBEsol": -1.82, "RPBE": -1.68}}, "by_coverage": [{"guests_per_nm2": 1.36, "guests'_spacing_along_their_rows_and_between_those_A": [9.0, 8.2], "doubts": ["Some of these results are doubtful; see the notes after them."], "results": {"r²SCAN": {"specific_resistance_fOhm_m2": 1.05, "conductance_per_fOhm_m2": 0.4452, "perfect_crystal's_ballistic_conductance_per_fOhm_m2": 0.839, "percent_of_channels_reflected": 46.9, "program's_estimate_of_the_k_sum's_error_in_the_conductance_percent": 0.7}, "PBEsol": {"specific_resistance_fOhm_m2": 0.992, "conductance_per_fOhm_m2": 0.4814, "perfect_crystal's_ballistic_conductance_per_fOhm_m2": 0.921, "percent_of_channels_reflected": 47.7, "program's_estimate_of_the_k_sum's_error_in_the_conductance_percent": 0.8}, "LAK": {"specific_resistance_fOhm_m2": 1.17, "conductance_per_fOhm_m2": 0.3942, "perfect_crystal's_ballistic_conductance_per_fOhm_m2": 0.731, "percent_of_channels_reflected": 46.1, "program's_estimate_of_the_k_sum's_error_in_the_conductance_percent": 0.6}, "PBEsol+SOC": {"specific_resistance_fOhm_m2": 1.18, "conductance_per_fOhm_m2": 0.4063, "perfect_crystal's_ballistic_conductance_per_fOhm_m2": 0.782, "percent_of_channels_reflected": 48.0, "program's_estimate_of_the_k_sum's_error_in_the_conductance_percent": 0.8}}, "clean_boundary's_specific_resistance_fOhm_m2": {"r²SCAN": 0.995, "PBEsol": 0.964, "LAK": 1.11, "PBEsol+SOC": 1.19}, "added_resistance_fOhm_m2": {"r²SCAN": 0.059, "PBEsol": 0.027, "LAK": 0.06, "PBEsol+SOC": -0.01}, "added_as_percent_of_the_clean": {"r²SCAN": 6, "PBEsol": 3, "LAK": 6, "PBEsol+SOC": -1}, "agreement": "The change is within our margin of 3% in some of the methods.", "in_r²SCAN": {"guest's_neighbours_within_1.25_times_its_shortest_bonds_A": {"W": [2.02, 2.02, 2.08, 2.08, 2.23, 2.23]}, "widening_over_the_clean_boundary_A": 0.05, "grains'_slide_from_the_start_A": 0.0, "largest_change_in_a_distance_under_3.5_A_from_the_start_A": 0.01, "guest's_Bader_charge_e": -1.66}, "notes_on_the_results": {"doubts": ["The methods differ by more than twofold on what the guest adds, so its size is unsettled.", "In r²SCAN and PBEsol and LAK and PBEsol+SOC this cell or the clean one lacks the second, refined self-consistent run, so their difference is less sure.", "In the transmission's longer slab r²SCAN leaves a force of 0.12 eV/Å on a relaxed atom."]}}, {"guests_per_nm2": 2.71, "guests'_spacing_along_their_rows_and_between_those_A": [5.3, 7.0], "doubts": ["Some of these results are doubtful; see the notes after them."], "results": {"r²SCAN": {"specific_resistance_fOhm_m2": 1.17, "conductance_per_fOhm_m2": 0.4234, "perfect_crystal's_ballistic_conductance_per_fOhm_m2": 0.837, "percent_of_channels_reflected": 49.4, "program's_estimate_of_the_k_sum's_error_in_the_conductance_percent": 0.6}, "PBEsol": {"specific_resistance_fOhm_m2": 1.1, "conductance_per_fOhm_m2": 0.4582, "perfect_crystal's_ballistic_conductance_per_fOhm_m2": 0.92, "percent_of_channels_reflected": 50.2, "program's_estimate_of_the_k_sum's_error_in_the_conductance_percent": 0.7}, "LAK": {"specific_resistance_fOhm_m2": 1.29, "conductance_per_fOhm_m2": 0.3757, "perfect_crystal's_ballistic_conductance_per_fOhm_m2": 0.732, "percent_of_channels_reflected": 48.7, "program's_estimate_of_the_k_sum's_error_in_the_conductance_percent": 0.6}, "PBEsol+SOC": {"specific_resistance_fOhm_m2": 1.32, "conductance_per_fOhm_m2": 0.3839, "perfect_crystal's_ballistic_conductance_per_fOhm_m2": 0.781, "percent_of_channels_reflected": 50.8, "program's_estimate_of_the_k_sum's_error_in_the_conductance_percent": 0.7}}, "clean_boundary's_specific_resistance_fOhm_m2": {"r²SCAN": 0.995, "PBEsol": 0.964, "LAK": 1.11, "PBEsol+SOC": 1.19}, "added_resistance_fOhm_m2": {"r²SCAN": 0.172, "PBEsol": 0.131, "LAK": 0.19, "PBEsol+SOC": 0.13}, "added_as_percent_of_the_clean": {"r²SCAN": 17, "PBEsol": 14, "LAK": 17, "PBEsol+SOC": 11}, "agreement": "All 4 methods with a value have it raise the resistance, by 11% to 17%.", "in_r²SCAN": {"guest's_neighbours_within_1.25_times_its_shortest_bonds_A": {"W": [2.03, 2.03, 2.08, 2.08, 2.21, 2.22]}, "widening_over_the_clean_boundary_A": 0.1, "grains'_slide_from_the_start_A": 0.01, "largest_change_in_a_distance_under_3.5_A_from_the_start_A": 0.25, "guest's_Bader_charge_e": -1.66}, "notes_on_the_results": {"doubts": ["In r²SCAN and PBEsol and LAK and PBEsol+SOC this cell or the clean one lacks the second, refined self-consistent run, so their difference is less sure.", "In the transmission's longer slab r²SCAN leaves a force of 0.10 eV/Å on a relaxed atom."]}}, {"guests_per_nm2": 8.13, "guests'_spacing_along_their_rows_and_between_those_A": [2.7, 4.5], "doubts": ["Some of these results are doubtful; see the notes after them."], "results": {"r²SCAN": {"specific_resistance_fOhm_m2": 1.41, "conductance_per_fOhm_m2": 0.3844, "perfect_crystal's_ballistic_conductance_per_fOhm_m2": 0.838, "percent_of_channels_reflected": 54.1, "program's_estimate_of_the_k_sum's_error_in_the_conductance_percent": 0.6}, "PBEsol": {"specific_resistance_fOhm_m2": 1.37, "conductance_per_fOhm_m2": 0.4068, "perfect_crystal's_ballistic_conductance_per_fOhm_m2": 0.92, "percent_of_channels_reflected": 55.8, "program's_estimate_of_the_k_sum's_error_in_the_conductance_percent": 0.7}, "LAK": {"specific_resistance_fOhm_m2": 1.38, "conductance_per_fOhm_m2": 0.3635, "perfect_crystal's_ballistic_conductance_per_fOhm_m2": 0.731, "percent_of_channels_reflected": 50.3, "program's_estimate_of_the_k_sum's_error_in_the_conductance_percent": 0.6}, "PBEsol+SOC": {"specific_resistance_fOhm_m2": 1.64, "conductance_per_fOhm_m2": 0.3428, "perfect_crystal's_ballistic_conductance_per_fOhm_m2": 0.781, "percent_of_channels_reflected": 56.1, "program's_estimate_of_the_k_sum's_error_in_the_conductance_percent": 0.7}}, "clean_boundary's_specific_resistance_fOhm_m2": {"r²SCAN": 0.995, "PBEsol": 0.964, "LAK": 1.11, "PBEsol+SOC": 1.19}, "added_resistance_fOhm_m2": {"r²SCAN": 0.413, "PBEsol": 0.407, "LAK": 0.28, "PBEsol+SOC": 0.45}, "added_as_percent_of_the_clean": {"r²SCAN": 42, "PBEsol": 42, "LAK": 25, "PBEsol+SOC": 38}, "agreement": "All 4 methods with a value have it raise the resistance, by 25% to 42%.", "in_r²SCAN": {"guest's_neighbours_within_1.25_times_its_shortest_bonds_A": {"W": [2.07, 2.07, 2.14, 2.14, 2.18, 2.31]}, "widening_over_the_clean_boundary_A": 0.4, "grains'_slide_from_the_start_A": 0.01, "largest_change_in_a_distance_under_3.5_A_from_the_start_A": 0.18, "guest's_Bader_charge_e": -1.64}, "notes_on_the_results": {"doubts": ["In r²SCAN and PBEsol and LAK and PBEsol+SOC this cell or the clean one lacks the second, refined self-consistent run, so their difference is less sure."]}}], "the_boundary": {"about": "In r²SCAN, for the clean boundary in the periodic bicrystal. A bond joins atoms within 3.83 Å. An atom is disturbed if its neighbours lie, as a root mean square, over a tenth of the shortest bond from their places in either grain.", "lattice_constants_A": [3.169, 3.169, 3.169], "energy_J_m2": 0.831, "excess_volume_A3_per_A2": 0.09, "repeat's_area_A2": 12.3, "the_boundary's_plane_is": "a mirror", "disturbed_atoms_per_nm2": 24.4, "net_bonds_missing_per_nm2": 8.1, "shortest_distances_A": {"bicrystal": {"W–W": 2.72}, "bulk": {"W–W": 2.74}}}, "structure_at_8.13_guests_per_nm2": {"guest's_place_among_the_atoms_between_counted_from_0": 8, "repeat_in_the_plane_A": [[4.4816, 0.0, 0.0], [0.0, 2.7444, 0.0]], "lower_crystal": {"fills_the_heights_below_A": 3.285, "vectors_A": [[0.0, 2.7444, 0.0], [-4.4816, 0.0, 0.0], [2.2408, -0.9148, 1.2937]], "atoms_A": [["W", 2.238, 1.386, 6.519]]}, "atoms_between_A": [["W", 2.238, 0.482, 3.93], ["W", -0.003, 2.305, 5.227], ["W", 2.238, 1.394, 6.511], ["W", -0.003, 0.47, 7.821], ["W", 2.238, 2.31, 9.094], ["W", -0.003, 1.387, 10.434], ["W", 2.237, 0.482, 11.643], ["W", -0.008, 2.019, 13.236], ["N", 2.302, 1.902, 13.236], ["W", 2.237, 0.482, 14.829], ["W", -0.003, 1.387, 16.037], ["W", 2.238, 2.31, 17.378], ["W", -0.003, 0.469, 18.651], ["W", 2.238, 1.394, 19.96], ["W", -0.003, 2.304, 21.244], ["W", 2.238, 0.482, 22.542]], "upper_crystal": {"fills_the_heights_above_A": 23.186, "vectors_A": [[0.0, -2.7444, 0.0], [4.4816, 0.0, 0.0], [-2.2408, 0.9148, 1.2937]], "atoms_A": [["W", 2.238, 1.385, 19.952]]}}, "run_times": ["r²SCAN relaxation between two leads, in our DFT code, 2 runs (25 to 26 atoms): 31 to 151 s each on 16 vCPUs (AMD EPYC, Intel Xeon).", "r²SCAN relaxation of a bicrystal and its third vector, in our DFT code, 2 runs (120 to 121 atoms): 78 to 130 s each on 32 vCPUs (AMD EPYC).", "r²SCAN relaxation between two leads, in our DFT code, 2 runs (76 to 151 atoms): 222 to 316 s each on 32 vCPUs (AMD EPYC, Intel Xeon).", "r²SCAN transmission in our DFT code, 2 runs (118 to 235 atoms): 2,856 to 8,721 s each on 32 vCPUs (AMD EPYC).", "PBEsol transmission in our DFT code, 2 runs (118 to 235 atoms): 2,965 to 11,458 s each on 32 vCPUs (Intel Xeon).", "LAK transmission in our DFT code, 2 runs (118 to 235 atoms): 4,547 to 20,452 s each on 32 vCPUs (AMD EPYC, Intel Xeon).", "PBEsol+SOC transmission in our DFT code, 2 runs (118 to 235 atoms): 903 to 6,192 s each on one H100.", "r²SCAN transmission in our DFT code, 2 runs (39 to 40 atoms): 509 to 3,317 s each on 16 vCPUs (Intel Xeon).", "PBEsol transmission in our DFT code, 2 runs (39 to 40 atoms): 744 to 2,206 s each on 16 vCPUs (Intel Xeon).", "LAK transmission in our DFT code, 2 runs (39 to 40 atoms): 623 to 5,810 s each on 16 vCPUs (AMD EPYC 9755, Intel Xeon).", "PBEsol+SOC transmission in our DFT code, 2 runs (39 to 40 atoms): 3,045 to 4,101 s each on 32 vCPUs (AMD EPYC, Intel Xeon).", "r²SCAN relaxation of a bicrystal and its third vector, in our DFT code, 4 runs (20 to 61 atoms): 20 to 357 s each on 16 vCPUs (Intel Xeon)."]}